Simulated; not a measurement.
{"formula": "YbFe(PO4)2", "space_group": "C2/m", "property": "refractive index and optical absorption", "method": {"name": "r²SCAN+U by independent particles, moved to HSE06's gap, without excitons, local fields, phonons or spin–orbit coupling", "program": "dft", "known_error": "We have no test on compounds of ytterbium, and in our tests on 54 other crystals with direct gaps over 1.2 eV, it missed the refractive index measured below the gap by 3% on average."}, "notes": ["Spin–orbit coupling, which is left out, splits a partly filled f shell, and may change the gap and this spectrum markedly.", "The onsets share the error of HSE06's gap. In our tests on 44 magnetic insulators of 3d metals, HSE06 missed the measured gap, mostly an edge of absorption, by 0.7 eV on average, and was usually too wide.", "The remaining notes are on the crystal's structure and ground state.", "r²SCAN binds trivalent Yb too weakly, by about 0.6 eV for each Yb atom beyond its usual error, and divalent YbCl₂ by 0.4, in our tests against measurement. It also puts Yb's filled 4f levels too high, which narrows the gap of a compound of divalent Yb or closes it.", "Beside the open 4f shell of trivalent Ce, Eu or Yb, the gap in r²SCAN+U usually opens at the 4f levels, and was 4 to 8 times too narrow in our tests on five oxides.", "r²SCAN+U can choose the wrong magnetic order, or give one to a crystal that really has none."], "caution": "Some of these results are doubtful; see the notes after them.", "structure": {"cell": {"a": 7.916, "b": 5.279, "c": 6.79, "beta": 91.49}, "sites": [["Yb", "2a", 0, 0, 0], ["Fe", "2c", 0, 0, 0.5], ["P", "4i", 0.357, 0, 0.7341], ["O", "4i", 0.2386, 0, 0.5556], ["O", "4i", 0.2699, 0, 0.9312], ["O", "8j", 0.0297, 0.2581, 0.2714]], "relaxed_in": "r²SCAN+U (U = 2.5 eV on Fe)", "starting_structure": "a calculated one from the Alexandria database"}, "values": {"refractive_index_at_long_wavelengths": 1.73, "electronic_permittivity": 3.0, "refractive_index_at_589_nm": 1.76, "refractive_index_at_589_nm_by_polarisation": {"at 14° from b": 1.71, "at 7° from c": 1.76, "at 15° from a": 1.8}, "birefringence_at_long_wavelengths": 0.078, "birefringence_at_589_nm": 0.089, "abbe_number": 36, "onset_of_direct_absorption_at_1_per_μm_eV": 3.81, "onset_above_band_gap_eV": 0.12, "onset_of_direct_absorption_at_10_per_μm_eV": 4.07, "direct_absorption_at_589_nm_per_μm": 0, "efficiency_of_an_ideal_solar_cell_0.5_μm_thick_by_direct_absorption_percent": 0.3}, "ground_state": {"method": "r²SCAN+U", "program": "dft", "energy_above_hull_meV_per_atom": 39, "magnetic_order": "antiferromagnetic"}, "notes_on_the_results": {"notes": ["The shift to HSE06's gap, of 3.09 eV, is probably set by d or f levels. It would then be false for the other transitions, and this spectrum far from the real one.", "Every transition is moved up by 3.09 eV, which makes the least direct gap 3.77 eV, as in HSE06. The band gap in HSE06 is 3.69 eV, and without phonons nothing is absorbed between the two.", "The transition across r²SCAN+U's least direct gap is forbidden or nearly so: its Kane energy 2|p|²/m is under 0.01 eV. No transition at that point up to 3.0 eV higher has a mean Kane energy of 1 eV.", "Some polarisation reaches 1 per μm at 3.77 eV, and at 3.88 eV all of them do, a spread of 0.11 eV. The first polarisation lies at 37° from a and the last at 48° from b, 71° apart.", "Up to 11 eV, the mean ε₂, smoothed by 0.1 eV, has peaks of 0.80 at 4.1 eV, 2.1 at 6.6 eV, 1.0 at 7.9 eV and 0.86 at 9.1 eV.", "The shift exceeds the gap that it corrects, so the strength of the absorption near the edge is uncertain. Where that absorption is strong, the index is uncertain too, even at long wavelengths. In a magnet one shift for all transitions is crude, and those within an ion's own shell, which colour many such crystals, are missing. Its magnetic order, with its orbitals, has less symmetry than the given structure, and so adds to any difference between polarisations. Domains, or warmth, would average that part out. r²SCAN+U misplaces the f levels of Yb, so the transitions from or to them are unreliable.", "The remaining notes are on the crystal's structure and ground state.", "In its magnetic order, a distortion strains the crystal by up to 0.4%, which is averaged out in the structure that is given.", "A further run with spin–orbit coupling ended with markedly other moments than the ground state's, which may or may not be the coupling's doing."]}, "run_times": {"this_property": ["HSE06 single point with band energies, with its SCF unconverged, 2 runs (24 atoms, 30 k-points, bands at 8 k-points, spin-polarised): 2.3 to 5.1 min each on 16 vCPUs (Intel Xeon).", "PBEsol+U single point, 2 runs (24 atoms, 12 k-points, spin-polarised): 54 to 67 s each on 4 vCPUs (Intel Xeon).", "PBEsol+U search for the lowest filling of the orbitals (24 atoms, 12 k-points, spin-polarised, light settings): 64 s on 4 vCPUs (Intel Xeon).", "HSE06 single point with band energies (24 atoms, 30 k-points, bands at 8 k-points, spin-polarised): 34 min on 16 vCPUs (Intel Xeon).", "r²SCAN+U single point with independent-particle optics, 2 runs (24 atoms, 144 k-points, spin-polarised): 5.2 min (1 k-point for the optics, 50 empty bands) and 37 min (85 empty bands, k·p interpolation between the k-points) on 16 vCPUs (Intel Xeon).", "Together these used 23 vCPU-hours."]}}